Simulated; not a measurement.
{"formula": "Ca2MoO4", "space_group": "Pbca", "property": "electric field gradients and quadrupole couplings", "method": {"name": "r²SCAN+U (U = 2.7 eV on Mo)", "program": "dft", "known_error": "In our tests on 74 crystals, none a known magnet or with a U, 83 quadrupole couplings lay typically 10% from the measured ones, but small ones can be far off, and in four salts with nearly degenerate d orbitals Fe's Mössbauer splittings were mostly 1.6 to 3 times too large."}, "notes": ["The gradients are for atoms at rest. Vzz is the tensor's principal value of largest size. A coupling is the size of eQVzz/h, for the isotope's tabulated quadrupole moment Q (Stone, IAEA, INDC(NDS)-0833, 2021). A site's number counts its element's sites in the structure's order.", "The gradients are those of the magnetic state, whose order, uneven filling of the orbitals or slight distortion can give a site a gradient or an asymmetry that the structure's symmetry forbids. Where it makes a site's atoms differ, the largest is given. An NQR line leaves out the hyperfine field of that order, which would split it.", "The remaining notes are on the crystal's structure and ground state.", "The gap in r²SCAN+U may be too narrow, but a U on Mo or W can also open a gap in a crystal that is really a metal.", "r²SCAN+U can choose the wrong magnetic order, or give one to a crystal that really has none."], "caution": "Some of these results are doubtful; see the notes after them.", "values": {"sites": {"Ca": {"Vzz_1e21_V_per_m2": 2.21, "asymmetry": 0.45, "isotope": "43Ca", "quadrupole_coupling_size_MHz": 2.18, "highest_NQR_line_MHz": 0.458}, "Mo": {"Vzz_1e21_V_per_m2": 7.41, "asymmetry": 0.95, "isotope": "95Mo", "quadrupole_coupling_size_MHz": 3.94, "highest_NQR_line_MHz": 1.05}, "O1": {"Vzz_1e21_V_per_m2": -2.64, "asymmetry": 0.46, "Vzz_axis": "at 89° to its shortest bond (to Mo)", "isotope": "17O", "quadrupole_coupling_size_MHz": 1.63, "highest_NQR_line_MHz": 0.472}, "O2": {"Vzz_1e21_V_per_m2": 4.88, "asymmetry": 0.36, "Vzz_axis": "towards a neighbouring Mo", "isotope": "17O", "quadrupole_coupling_size_MHz": 3.02, "highest_NQR_line_MHz": 0.885}}}, "structure": {"cell": {"a": 5.575, "b": 5.692, "c": 11.647}, "sites": [["Ca", "8c", 0.0089, 0.0553, 0.35], ["Mo", "4a", 0, 0, 0], ["O", "8c", 0.0875, 0.0356, 0.8334], ["O", "8c", 0.1971, 0.2103, 0.5333]], "relaxed_in": "r²SCAN+U (U = 2.7 eV on Mo)", "starting_structure": "a calculated one from the Alexandria database"}, "ground_state": {"method": "r²SCAN+U", "program": "dft", "energy_above_hull_meV_per_atom": 22, "magnetic_order": "antiferromagnetic"}, "notes_on_the_results": {"notes": ["By Löwdin's projections, O1's p orbital along the axis of Vzz holds 1.72 electrons, and the two across it 1.65 each on average; O2's p orbital along the axis of Vzz holds 1.59 electrons, and the two across it 1.72 each on average. These counts move charge from anions to cations, so they compare only between sites with like neighbours, and to about 0.03 electron. In our tests an imbalance of under 0.2 electron followed the gradient poorly.", "Where the asymmetry is near 1, Vzz's sign and axis say little.", "The remaining notes are on the crystal's structure and ground state.", "The electrons with a U may settle in several states, and this is the lowest that a search found in this cell."]}, "run_times": {"this_property": ["r²SCAN+U single point with electric field gradients (28 atoms, 100 k-points, spin-polarised): 41 s on 16 vCPUs (AMD EPYC).", "r²SCAN+U single point (28 atoms, 100 k-points, spin-polarised): 36 s on 16 vCPUs (AMD EPYC).", "Together these used 21 vCPU-minutes."]}}